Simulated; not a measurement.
{"formula": "EuPt4B", "space_group": "P6/mmm", "property": "electric field gradients and quadrupole couplings", "method": {"name": "r²SCAN", "program": "dft", "known_error": "These runs use the DFT code's usual PAW data, as the ground state did."}, "notes": ["The gradients are for atoms at rest. Vzz is the tensor's principal value of largest size. A coupling is the size of eQVzz/h, for the isotope's tabulated quadrupole moment Q (Stone, IAEA, INDC(NDS)-0833, 2021). A site's number counts its element's sites in the structure's order.", "Spin–orbit coupling is left out, which can move the gradients at and beside Eu and Pt. In our tests it moved some heavy elements' by next to nothing, and Bi's in Bi₂Se₃ by over half.", "We haven't compared a gradient at Eu with measurement, so the known error doesn't cover it.", "The gradients are those of the magnetic state, whose order, uneven filling of the orbitals or slight distortion can give a site a gradient or an asymmetry that the structure's symmetry forbids. Where it makes a site's atoms differ, the largest is given. An NQR line leaves out the hyperfine field of that order, which would split it.", "The remaining notes are on the crystal's structure and ground state.", "r²SCAN puts Eu's filled 4f levels too high, which narrows the gap of a compound of divalent Eu or closes it, and its volume can be 5% too small. It also binds trivalent Eu too weakly, by about 0.6 eV for each Eu atom beyond its usual error, in our test against measurement.", "r²SCAN can choose the wrong magnetic order in a metal."], "caution": "Some of these results are doubtful; see the notes after them.", "values": {"sites": {"Eu1": {"Vzz_1e21_V_per_m2": 9.28, "asymmetry": 0.0, "isotope": "151Eu", "quadrupole_coupling_size_MHz": 203, "highest_NQR_line_MHz": 60.8}, "Eu2": {"Vzz_1e21_V_per_m2": 5.42, "asymmetry": 0.0, "isotope": "151Eu", "quadrupole_coupling_size_MHz": 118, "highest_NQR_line_MHz": 35.5}, "Pt1": {"Vzz_1e21_V_per_m2": -13.2, "asymmetry": 0.0, "Vzz_axis": "along c"}, "Pt2": {"Vzz_1e21_V_per_m2": -20.0, "asymmetry": 0.83, "Vzz_axis": "at right angles to c"}, "B": {"Vzz_1e21_V_per_m2": -0.31, "asymmetry": 0.0, "isotope": "11B", "quadrupole_coupling_size_MHz": 0.303, "highest_NQR_line_MHz": 0.152}}}, "structure": {"cell": {"a": 5.49, "c": 7.579}, "sites": [["Eu", "1a", 0, 0, 0], ["Eu", "1b", 0, 0, 0.5], ["Pt", "2c", "1/3", "2/3", 0], ["Pt", "6i", 0.5, 0, 0.301], ["B", "2d", "1/3", "2/3", 0.5]], "relaxed_in": "r²SCAN", "starting_structure": "a measured one from the Crystallography Open Database"}, "ground_state": {"method": "r²SCAN", "program": "dft", "energy_above_hull_meV_per_atom": 0, "magnetic_order": "ferromagnetic", "kind_of_order_is_decided_in_this_method": false}, "notes_on_the_results": {"notes": ["By Löwdin's projections in the DFT code, Pt1's d orbitals hold 9.08 electrons, and dxy + dx²−y² − (dxz + dyz)/2 − dz² is +0.17, with z along the axis of Vzz; Pt2's d orbitals hold 8.88 electrons, and dxy + dx²−y² − (dxz + dyz)/2 − dz² is +0.16, with z along the axis of Vzz. These counts move charge from anions to cations, so they compare only between sites with like neighbours, and to about 0.03 electron. A positive imbalance makes Vzz more positive, but uneven p orbitals, which aren't counted, often outweigh it.", "The gradient at Pt1 and Pt2 is what is left of large parts that cancel.", "At Eu1, Eu2 and B, a coarser mesh of k-points may change the gradient by up to a quarter, or by 0.04 × 10²¹ V/m² where it is small.", "We haven't compared a gradient at Pt1 and Pt2 with measurement, so the known error doesn't cover it.", "Where the asymmetry is near 1, Vzz's sign and axis say little.", "The remaining notes are on the crystal's structure and ground state.", "The magnetic order is undecided, since the lowest states are too close to rank with confidence."]}, "run_times": {"this_property": ["r²SCAN single point with electric field gradients (12 atoms, 1,296 k-points, spin-polarised): 3.0 min on 4 vCPUs (Intel Xeon).", "r²SCAN single point with electric field gradients on a coarser k-mesh as a check (12 atoms, 567 k-points, spin-polarised): 1.9 min on 4 vCPUs (Intel Xeon).", "r²SCAN single point (12 atoms, 864 k-points, spin-polarised): 54 s on 16 vCPUs (AMD EPYC).", "Together these used 34 vCPU-minutes."]}}